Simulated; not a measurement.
{"formula": "KNi3AlSi3O10(OH)2", "space_group": "P1", "property": "band gap", "method": {"name": "HSE06, without phonons or spin–orbit coupling", "program": "dft", "known_error": "In our tests on 44 magnetic insulators of 3d metals, HSE06 missed the measured gap, mostly an edge of absorption, by 0.7 eV on average, and was usually too wide."}, "notes": ["Excitations within a partly filled d shell can absorb light far below this gap.", "Coordinates of k are in the reciprocal axes of the conventional cell.", "The remaining notes are on the crystal's structure and ground state.", "r²SCAN+U can choose the wrong magnetic order, or give one to a crystal that really has none."], "caution": "The crystal's structure or ground state is in some doubt; see the notes after the results.", "structure": {"cell": {"a": 5.287, "b": 5.288, "c": 10.414, "alpha": 80.18, "beta": 85.44, "gamma": 60.01}, "sites": [["K", "1a", 0.0064, -0.0077, 0.0076], ["Ni", "1a", 0.0013, 0.4936, 0.5286], ["Ni", "1a", 0.3357, 0.8193, 0.5285], ["Ni", "1a", 0.663, 0.1576, 0.5289], ["Al", "1a", 0.3375, 0.3983, 0.7942], ["H", "1a", 0.9878, 0.8944, 0.3297], ["H", "1a", 1.0034, 0.0952, 0.7155], ["Si", "1a", 0.3304, 0.2477, 0.2595], ["Si", "1a", 0.6704, 0.7305, 0.7978], ["Si", "1a", 0.664, 0.5821, 0.2594], ["O", "1a", 0.0017, 0.1257, 0.6219], ["O", "1a", -0.0036, 0.4376, 0.1997], ["O", "1a", 0.3325, 0.1927, 0.415], ["O", "1a", 0.3357, 0.4564, 0.6245], ["O", "1a", 0.4311, 0.6322, 0.8529], ["O", "1a", 0.4942, 0.9357, 0.1993], ["O", "1a", 0.498, 0.4334, 0.2006], ["O", "1a", 0.5921, 0.0312, 0.8527], ["O", "1a", 0.6674, 0.7861, 0.6368], ["O", "1a", 0.6672, 0.5301, 0.4148], ["O", "1a", 0.9911, 0.4711, 0.8523], ["O", "1a", 0.995, 0.8627, 0.4231]], "relaxed_in": "r²SCAN+U (U = 2.4 eV on Ni)", "starting_structure": "a calculated one from the Materials Project"}, "values": {"band_gap_eV": 4.56, "gap_type": "direct", "valence_top_at": "Γ", "conduction_bottom_at": "Γ", "least_direct_gap_eV": 4.56, "sizes_of_the_largest_moments_within_atomic_spheres_μB": {"Ni": 1.72, "O": 0.13}}, "ground_state": {"method": "r²SCAN+U", "program": "dft", "energy_above_hull_meV_per_atom": 0, "band_gap_eV": 3.53, "magnetic_order": "ferromagnetic", "kind_of_order_is_decided_in_this_method": false}, "notes_on_the_results": {"notes": ["Both edges belong to the majority spin.", "The valence bands are as high at the zone-boundary point k = (0, 0, 0.5), to within 0.01 eV.", "The remaining notes are on the crystal's structure and ground state.", "The magnetic order is undecided, since the lowest states are too close to rank with confidence."]}, "run_times": {"this_property": ["HSE06 single point with band energies (22 atoms, 24 k-points, bands at 7 k-points, spin-polarised): 87 s on 16 vCPUs (Intel Xeon)."]}}